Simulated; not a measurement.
{"formula": "La2NiSi", "space_group": "R3m", "property": "relaxed structure and formation energy", "method": {"name": "r²SCAN", "program": "dft", "known_error": "On layered and molecular crystals in our tests, it missed measured formation enthalpies by 0.09 eV per atom on average, and without dispersion forces made volumes 4% too large. Its competing phases and elements may have used any of our builds. Put on one zero, their energies agreed within 0.13 meV per atom in nine of ten, but about one magnetic run in fifty ended in another state."}, "notes": ["A learned potential took the relaxation's first steps, and DFT finished it. No distortion of lower symmetry was looked for, except any that an order of spins or orbitals brings, so the crystal may be unstable against one.", "The hull is built from a list of measured and predicted phases of these elements, in the same method. Most of those were relaxed by a learned potential and then loosely by DFT, which in a few left the potential's cell as it was.", "In our tests the cohesive energies of 22 transition metals missed by 0.4 eV per atom on average, and a compound carries its elements' errors in proportion.", "A label such as La1 counts that element's sites, in the structure's order.", "The formation energy is relative to double hcp La, ferromagnetic fcc Ni and diamond Si.", "r²SCAN can give a metal moments that are too large, or that the real one lacks, and can choose the wrong order."], "caution": "Some of these results are doubtful; see the notes after them.", "structure": {"cell": {"a": 4.146, "c": 22.766}, "sites": [["La", "3a", 0, 0, 0], ["La", "3a", 0, 0, 0.1668], ["Ni", "3a", 0, 0, 0.4127], ["Si", "3a", 0, 0, 0.7533]], "relaxed_in": "r²SCAN", "before_relaxation": {"source": "a calculated one from the Alexandria database", "space_group": "R3m", "cell": {"a": 4.24, "c": 17.889}, "sites": [["La", "3a", 0, 0, 0], ["La", "3a", 0, 0, 0.2025], ["Ni", "3a", 0, 0, 0.427], ["Si", "3a", 0, 0, 0.7747]]}}, "values": {"formation_energy_eV_per_atom": -0.575, "energy_above_hull_meV_per_atom": 28, "cohesive_energy_eV_per_atom": 4.87, "band_gap_eV": 0.0, "states_at_fermi_level_per_eV_per_atom": 0.34, "unenhanced_sommerfeld_coefficient_mJ_per_K2_per_mol_of_atoms": 0.8, "density_g_per_cm3": 5.36, "volume_Å3_per_atom": 28.24, "magnetic_order": "ferrimagnetic", "kind_of_order_is_decided_in_this_method": false, "net_moment_μB_per_formula_unit": 0.03, "dimensions_of_bonding": 2, "is_polar": true, "nearest_neighbours_Å": {"Ni–Si": 2.4, "La–Ni": 3.0, "La–Si": 3.01}, "neighbours": {"La1": "3 Ni at 3.00 Å, 3 Si at 3.10 Å and 1 La at 3.80 Å", "La2": "3 Si at 3.01 Å, 3 Ni at 3.11 Å and 1 La at 3.80 Å", "Ni": "3 Si at 2.40 Å and 6 La (3 at 3.00 and 3 at 3.11 Å)", "Si": "3 Ni at 2.40 Å and 6 La (3 at 3.01 and 3 at 3.10 Å)"}, "lowest_mixture_of_other_formulas": [{"formula": "La11Ni4Si6", "space_group": "C2/m", "share_of_atoms": 0.64, "formation_energy_eV_per_atom": -0.636, "structure_is_by_analogy": true}, {"formula": "La3Ni3Si2", "space_group": "Pnma", "share_of_atoms": 0.268, "formation_energy_eV_per_atom": -0.661, "structure_is_from": "Alexandria"}, {"formula": "La7Ni3", "space_group": "P6_3mc", "share_of_atoms": 0.091, "formation_energy_eV_per_atom": -0.2, "structure_is_from": "the Materials Project"}], "energy_above_that_mixture_meV_per_atom": 28}, "notes_on_the_results": {"notes": ["The states at the Fermi level are averaged over about 0.1 eV. Its bands overlap so little that this average may be what gives it most of them, so they and the Sommerfeld coefficient are only rough.", "The crystal's relaxation moved far from the starting structure.", "The strongest bonds, judged by their lengths, form layers, and the shortest contact between those is La–La at 4.48 Å.", "Another structure of this formula, one from Alexandria in space group Amm2, lies 5 meV per atom above the crystal, which counts as a tie, and its volume is about 14% smaller.", "The magnetic order is undecided, since a rougher run with opposed spins, which are slight within the atomic spheres, ended near or below parallel spins and wasn't followed up.", "Any gap is under 0.05 eV, as the valence and conduction bands touch or nearly do."]}, "run_times": {"relaxation_and_ground_state": ["The learned potential PET-OMat, first guess at the structure, which DFT may not use (4 atoms): 14 s on 4 vCPUs (AMD EPYC).", "r²SCAN single point, 6 runs: from 9 s (4 atoms, 338 k-points, light settings) to 54 s (8 atoms, 169 k-points, spin-polarised, light settings) on 4 vCPUs (Intel Xeon), summing to 2.4 min.", "r²SCAN single point, 2 runs (8 atoms, 196 k-points, spin-polarised, light settings): 55 to 60 s each on 16 vCPUs (Intel Xeon).", "r²SCAN relaxation, 3 runs (4 atoms): from 33 s (2,048 k-points, 4 steps) to 2.0 min (500 k-points, spin-polarised, 14 steps) on 16 vCPUs (Intel Xeon), summing to 3.6 min.", "r²SCAN relaxation, 2 runs (4 atoms, 392 k-points): 16 s (6 steps) and 40 s (spin-polarised, 2 steps) on 4 vCPUs (Intel Xeon).", "r²SCAN single point with band energies (4 atoms, 2,048 k-points, bands at 213 k-points, spin-polarised): 53 s on 16 vCPUs (Intel Xeon).", "Together these used 1.9 vCPU-hours."]}}